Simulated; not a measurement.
{"formula": "ScV2Ru3", "space_group": "P4/mmm", "property": "relaxed structure and formation energy", "method": {"name": "r²SCAN", "program": "dft", "known_error": "On magnetic metals in our tests, it missed measured formation enthalpies by 0.08 eV per atom and volumes by 2% on average. Its competing phases and elements may have used any of our builds. Put on one zero, their energies agreed within 0.13 meV per atom in nine of ten, but about one magnetic run in fifty ended in another state."}, "notes": ["A learned potential took the relaxation's first steps, and DFT finished it. No distortion of lower symmetry was looked for, except any that an order of spins or orbitals brings, so the crystal may be unstable against one.", "The hull is built from a list of measured and predicted phases of these elements, in the same method. Most of those were relaxed by a learned potential and then loosely by DFT, which in a few left the potential's cell as it was.", "In our tests the cohesive energies of 22 transition metals missed by 0.4 eV per atom on average, and a compound carries its elements' errors in proportion.", "The states at the Fermi level are averaged over about 0.1 eV.", "A label such as Ru1 counts that element's sites, in the structure's order.", "The formation energy is relative to hcp Sc (ferromagnetic in r²SCAN, unlike the real metal; the moments lower that metal by about 40 meV per Sc atom), bcc V and hcp Ru.", "Our list of phases has no other structure of this formula, so none was compared."], "caution": "Some of these results are doubtful; see the notes after them.", "structure": {"cell": {"a": 3.035, "c": 9.318}, "sites": [["Sc", "1a", 0, 0, 0], ["V", "2g", 0, 0, 0.3377], ["Ru", "1d", 0.5, 0.5, 0.5], ["Ru", "2h", 0.5, 0.5, 0.1875]], "relaxed_in": "r²SCAN", "before_relaxation": {"source": "a calculated one from the Alexandria database", "space_group": "P4/mmm", "cell": {"a": 3.046, "c": 9.418}, "sites": [["Sc", "1a", 0, 0, 0], ["V", "2g", 0, 0, 0.3374], ["Ru", "1d", 0.5, 0.5, 0.5], ["Ru", "2h", 0.5, 0.5, 0.1867]]}}, "values": {"formation_energy_eV_per_atom": -0.443, "energy_above_hull_meV_per_atom": 15, "cohesive_energy_eV_per_atom": 5.82, "band_gap_eV": 0.0, "states_at_fermi_level_per_eV_per_atom": 0.71, "unenhanced_sommerfeld_coefficient_mJ_per_K2_per_mol_of_atoms": 1.67, "density_g_per_cm3": 8.71, "volume_Å3_per_atom": 14.3, "magnetic_order": "ferromagnetic", "kind_of_order_is_decided_in_this_method": false, "net_moment_μB_per_formula_unit": 0.68, "dimensions_of_bonding": 3, "is_polar": false, "nearest_neighbours_Å": {"V–Ru": 2.56, "Sc–Ru": 2.77}, "neighbours": {"Sc": "8 Ru at 2.77 Å, 4 Sc at 3.03 Å and 2 V at 3.15 Å", "V": "8 Ru (4 at 2.56 and 4 at 2.63 Å), 5 V (1 at 3.02 and 4 at 3.03 Å) and 1 Sc at 3.15 Å", "Ru1": "8 V at 2.63 Å and 6 Ru (2 at 2.91 and 4 at 3.03 Å)", "Ru2": "4 V at 2.56 Å, 4 Sc at 2.77 Å and 5 Ru (1 at 2.91 and 4 at 3.03 Å)"}, "lowest_mixture_of_other_formulas": [{"formula": "ScVRu2", "space_group": "P4/mmm", "share_of_atoms": 0.667, "formation_energy_eV_per_atom": -0.522, "structure_is_from": "OQMD"}, {"formula": "V5Ru3", "space_group": "Cmmm", "share_of_atoms": 0.167, "formation_energy_eV_per_atom": -0.367, "structure_is_from": "Alexandria"}, {"formula": "V3Ru5", "space_group": "Pbam", "share_of_atoms": 0.167, "formation_energy_eV_per_atom": -0.29, "structure_is_by_analogy": true}], "energy_above_that_mixture_meV_per_atom": 15}, "notes_on_the_results": {"notes": ["Another state ties with parallel spins, which are shown by convention.", "The relaxed crystal is itself among the listed phases, one from Alexandria.", "The magnetic order is undecided, since the lowest states are too close to rank with confidence. DFT often gives a metal weak moments that the real one lacks, so this one's may not be real."]}, "run_times": {"relaxation_and_ground_state": ["The learned potential PET-OMat, first guess at the structure, which DFT may not use (6 atoms): 13 s on 4 vCPUs (AMD EPYC).", "r²SCAN single point, 12 runs: from 7 s (6 atoms, 128 k-points, spin-polarised) to 33 s (12 atoms, 324 k-points, spin-polarised, light settings) on 4 vCPUs (AMD EPYC), summing to 3.2 min.", "r²SCAN single point (12 atoms, 512 k-points, spin-polarised): 12 s on 16 vCPUs (AMD EPYC).", "r²SCAN relaxation (6 atoms, 432 k-points, spin-polarised, 5 steps): 13 s on 16 vCPUs (AMD EPYC).", "r²SCAN single point, 4 runs (12 atoms, spin-polarised, light settings): from 35 s (243 k-points) to 45 s (294 k-points) on 4 vCPUs (AMD EPYC), summing to 2.6 min.", "r²SCAN single point, 4 runs (12 atoms, spin-polarised, light settings): from 45 s to 1.8 min (both of those: 300 k-points) on 16 vCPUs (AMD EPYC), summing to 4.8 min.", "r²SCAN single point with band energies (6 atoms, 1,024 k-points, bands at 234 k-points, spin-polarised): 17 s on 16 vCPUs (AMD EPYC).", "Together these used 1.9 vCPU-hours."]}}